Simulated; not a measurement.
{"material": "amorphous SnO₂", "defect": "interstitial O", "method": "These results are calculated by density functional theory, in the hybrid HSE06 unless a key names another functional. The film is modelled by 6 periodic cells, with no surface, which were chosen from 8 for a low energy and a wide gap. First the learned potential PET-MAD-S 1.6 quenched them from the melt at about 60 K/ps, with springs to keep hot anions from pairing. r²SCAN then aged each by keeping whichever of over 100 local disturbances lowered it, and r²SCAN+rVV10 relaxed it to zero stress. Plain r²SCAN then relaxed its atoms once more. Each site is a random hollow of a cell. The film only relaxes about the defect, and isn't melted or annealed with it. The search can move the defect by a bond or more, and to another place at each charge. Our plane-wave PAW DFT code relaxed each charge at fixed volume and spin, first in r²SCAN (500 eV) from distorted starts and from the neighbouring charges' structures, and then in HSE06 (450 eV) from the best of those, at the k-point (¼, ¼, ¼), with Γ too for the band edges. Spin–orbit coupling and zero-point motion are left out. Charged cells have Kumagai and Oba's correction, and vertical levels that of Gake et al., both in our own code, with the film's dielectric constants from perturbation theory in r²SCAN, at Γ in one to three of its cells.", "known_error": "In our tests, mostly on vacancies, H and main-group guests in oxides and nitrides, a site's thermodynamic level in HSE06 moved by 0.05 eV in VASP at the same structures (root mean square), by 0.2 in a cell four times as large, and by 0.2 with 60% more starts, which moved a mean of six sites by 0.1. Most hardly moved, and a few by 1 eV or more. Those starts moved HSE06's vertical levels by 0.4 eV, and formation energies in both HSE06 and r²SCAN by 0.2, apart from two sites in Si₃N₄. Where we compared them, HSE06's gaps of such cells lay from about 1.5 eV under measured ones (SiO₂ and AlN) to about 1 over (Nb₂O₅), so whether a level near an edge is in a real film's gap isn't settled.", "check_against_measurements": "In HSE06, eleven vertical levels in amorphous oxides were 0.9 eV from measured absorption, photoemission and detrapping energies (root mean square), which misses our bar of 0.6, though an absorption also has the attraction that these leave out. The error in a change was 1.2 eV, against 2.1 for predicting none. HSE06's thermodynamic levels in two silicate glasses failed against redox potentials in melts: under 80% of pairs were in order, and changes were worse than predicting none. A melt compensates each charge and these cells don't, and the errors follow the defect's charge, by about 1 eV for each unit.", "definitions": "A level is the Fermi level at which two relaxed charges are equal in energy, whatever barrier lies between them. A vertical level keeps the atoms of its first charge, and has no attraction between electron and hole. Each method's edges are its own highest filled and lowest empty levels of the same cell with nothing added. They can be tail states, and they and the film's own traps can lie on the miscoordinated atoms that a fast quench leaves. U is the level at which a charge gains an electron less that at which it loses one. It is given only at sites where every carrier is on or beside the defect, so its mean needn't be the difference of the mean levels. A carrier counts as spread if under about half of it lies in a sphere of 15 atoms' volume. So small a cell can't hold a shallow, hydrogen-like state. A state with no unpaired electron is spin-restricted. Each method has its own state of each charge, which is the lowest that it found, except that one with a spread carrier has to be 0.7 eV lower to count, and one with a carrier trapped elsewhere 0.5 eV. Charges that weren't tried can be lower, as the film itself can trap further carriers. A bond is any contact within 0.45 Å of the covalent radii's sum that no third atom bridges at over 80°. Formation energies have the Fermi level at the method's own valence edge, and exchange atoms with O₂ molecules. They leave out what the glass itself gained, where undoing the defect shows a gain. An atom's spin or share is that in its Voronoi cell.", "charges_tried": ["+1", "0", "−1", "−2"], "site": "3 of 6", "place_angstrom": [5.67, 4.18, 4.58], "the_host_cells_atoms_by_number_of_bonds_in_r2scan": {"O": {"2": 6, "3": 63, "4": 1}, "Sn": {"5": 7, "6": 26, "7": 2}}, "structure_before_relaxing_made_from_the_r2scan_host": {"lattice_angstrom": [[11.055, -0.029, 0.294], [-0.033, 10.935, 0.009], [0.3, 0.011, 10.992]], "positions_angstrom": {"O1": [2.7, 7.37, 2.91], "O2": [2.78, 3.49, 9.49], "O3": [1.18, 5.95, 7.77], "O4": [7.9, 0.56, 2.01], "O5": [6.84, 5.52, 5.98], "O6": [4.8, 1.74, 8.73], "O7": [2.61, 1.46, 0.22], "O8": [8.23, 10.65, 9.56], "O9": [5.56, 3.01, 2.91], "O10": [2.59, 2.99, 2.46], "O11": [0.61, 1.98, 4.52], "O12": [7.83, 2.96, 0.97], "O13": [1.97, 9.09, 0.44], "O14": [7.21, 7.08, 8.13], "O15": [4.06, 9.74, 4.47], "O16": [9.7, 3.33, 2.94], "O17": [9.35, 5.8, 1.51], "O18": [0.13, 1.37, 2.03], "O19": [7.12, 10.46, 4.66], "O20": [9.08, 8.6, 1.82], "O21": [4.28, 8.81, 1.6], "O22": [10.06, 2.0, 10.49], "O23": [0.79, 4.03, 0.92], "O24": [5.97, 6.22, 0.98], "O25": [1.01, 0.75, 8.56], "O26": [7.3, 2.16, 9.53], "O27": [8.16, 2.06, 5.32], "O28": [6.03, 9.34, 8.86], "O29": [4.52, 7.63, 10.32], "O30": [3.42, 7.42, 5.32], "O31": [0.66, 7.01, 1.48], "O32": [7.35, 5.45, 2.99], "O33": [8.42, 9.14, 6.77], "O34": [9.36, 4.67, 5.61], "O35": [11.0, 7.51, 10.44], "O36": [6.04, 3.33, 7.26], "O37": [6.68, 8.38, 2.82], "O38": [2.47, 0.24, 2.85], "O39": [9.8, 6.7, 7.44], "O40": [1.32, 10.71, 5.54], "O41": [7.27, 4.78, 9.84], "O42": [4.96, 6.11, 3.9], "O43": [10.12, 9.22, 8.73], "O44": [9.99, 0.81, 7.36], "O45": [6.08, 8.06, 5.68], "O46": [10.35, 4.78, 9.79], "O47": [9.61, 10.64, 4.34], "O48": [6.77, 0.32, 7.13], "O49": [5.82, 0.34, 11.05], "O50": [1.97, 8.74, 7.93], "O51": [0.37, 9.19, 2.78], "O52": [0.8, 8.02, 5.4], "O53": [0.29, 5.29, 3.59], "O54": [10.34, 10.58, 0.36], "O55": [3.63, 10.47, 9.78], "O56": [4.91, 3.15, 0.35], "O57": [4.92, 1.18, 5.28], "O58": [8.94, 3.64, 7.96], "O59": [3.32, 3.18, 4.81], "O60": [4.87, 0.6, 2.34], "O61": [3.58, 5.29, 1.36], "O62": [2.79, 1.67, 7.18], "O63": [4.0, 9.92, 7.06], "O64": [9.13, 7.14, 4.39], "O65": [0.76, 3.43, 7.0], "O66": [2.23, 6.09, 10.35], "O67": [4.82, 5.15, 9.44], "O68": [7.8, 7.72, 10.59], "O69": [3.83, 4.72, 6.84], "O70": [4.14, 7.02, 7.84], "Sn71": [6.36, 0.38, 9.14], "Sn72": [0.6, 0.09, 3.59], "Sn73": [5.4, 4.9, 2.38], "Sn74": [7.77, 3.66, 6.32], "Sn75": [5.52, 10.23, 5.81], "Sn76": [8.55, 0.24, 6.04], "Sn77": [9.24, 5.21, 3.61], "Sn78": [0.81, 7.29, 3.57], "Sn79": [3.79, 1.7, 3.6], "Sn80": [10.53, 4.81, 7.51], "Sn81": [4.91, 6.32, 6.04], "Sn82": [0.67, 3.3, 2.94], "Sn83": [11.03, 5.66, 0.33], "Sn84": [9.44, 1.77, 1.52], "Sn85": [8.13, 9.8, 3.11], "Sn86": [8.03, 7.24, 6.11], "Sn87": [2.89, 7.26, 0.87], "Sn88": [6.24, 6.55, 9.92], "Sn89": [2.47, 9.07, 5.92], "Sn90": [3.48, 10.6, 0.98], "Sn91": [10.24, 0.2, 9.46], "Sn92": [7.72, 7.06, 1.58], "Sn93": [4.29, 2.73, 6.44], "Sn94": [2.8, 3.56, 0.54], "Sn95": [4.01, 8.82, 8.76], "Sn96": [5.76, 3.44, 9.37], "Sn97": [8.09, 8.77, 8.82], "Sn98": [11.02, 8.85, 1.03], "Sn99": [0.84, 1.53, 6.55], "Sn100": [8.79, 3.51, 10.0], "Sn101": [0.28, 7.73, 8.12], "Sn102": [2.98, 5.4, 8.56], "Sn103": [2.83, 1.33, 9.2], "Sn104": [4.58, 8.09, 3.49], "Sn105": [6.19, 1.75, 1.34], "O106": [5.67, 4.18, 4.58]}}, "gap_in_hse06_ev": 2.38, "gap_in_r2scan_ev": 1.26, "levels": [{"charges": "+1/0", "above_valence_edge_in_hse06_ev": 0.98, "below_conduction_edge_in_hse06_ev": 1.39, "above_valence_edge_in_r2scan_ev": 0.11}, {"charges": "0/−1", "above_valence_edge_in_hse06_ev": 2.16, "below_conduction_edge_in_hse06_ev": 0.21, "above_valence_edge_in_r2scan_ev": 1.2}, {"charges": "−1/−2", "above_valence_edge_in_hse06_ev": 1.82, "below_conduction_edge_in_hse06_ev": 0.56, "above_valence_edge_in_r2scan_ev": 0.98}, {"charges": "0/−2", "above_valence_edge_in_hse06_ev": 1.99, "below_conduction_edge_in_hse06_ev": 0.39, "above_valence_edge_in_r2scan_ev": 1.09}], "vertical_levels": [{"from_charge": "+1", "to_charge": "0", "above_valence_edge_in_hse06_ev": 2.52, "below_conduction_edge_in_hse06_ev": -0.15, "notes_on_hse06": ["Here it lies within the conduction band."]}, {"from_charge": "−1", "to_charge": "−2", "above_valence_edge_in_hse06_ev": 3.4, "below_conduction_edge_in_hse06_ev": -1.02, "notes_on_hse06": ["Here it lies within the conduction band."]}], "u_by_charge_in_hse06_ev": {"0": 1.18, "−1": -0.34}, "states_in_hse06": [{"charge": "+1", "unpaired_electrons": 1, "carriers": "on or beside the defect", "lowest_of_the_charges_tried_at_fermi_levels": "below 0.98 eV", "formation_energy_in_hse06_ev": 0.14, "formation_energy_in_r2scan_ev": 0.73, "correction_included_in_hse06_ev": 0.2, "bonds_of_the_added_O": "O at 1.29, Sn at 2.34 Å", "new_bonds_between_anions": ["O9–O106 at 1.29 Å"], "atoms_with_most_spin": [{"atom": "O106", "spin": 0.56}, {"atom": "O9", "spin": 0.39, "from_the_added_atom_angstrom": 1.3, "bonds": "O at 1.29, Sn at 2.14, Sn at 2.46 Å"}], "other_minima": [{"uncorrected_energy_over_this_in_hse06_ev": -0.09, "unpaired_electrons": 1, "carriers": "some trapped elsewhere in the film"}, {"uncorrected_energy_over_this_in_hse06_ev": 1.03, "unpaired_electrons": 3, "carriers": "some trapped elsewhere in the film"}], "unpaired_electrons_tried_in_either_method": [1, 3], "starts": {"HSE06": 3, "r²SCAN": 17}, "largest_force_ev_per_angstrom": 0.021, "relaxed_positions_of_atoms_that_moved_over_0.15_angstrom": {"O6": [4.83, 1.74, 9.02], "O9": [5.2, 3.3, 3.52], "O11": [0.38, 1.91, 4.53], "O24": [5.95, 6.38, 0.93], "O26": [7.22, 2.13, 9.84], "O32": [7.32, 5.35, 2.85], "O40": [1.46, 10.76, 5.47], "O49": [5.83, 0.14, 11.07], "O56": [5.08, 3.29, 0.7], "O59": [2.82, 2.68, 5.02], "O60": [4.85, 0.9, 2.29], "O62": [2.9, 1.69, 7.32], "Sn73": [5.39, 4.98, 2.2], "Sn79": [3.6, 1.44, 3.71], "Sn99": [0.99, 1.58, 6.49], "Sn105": [6.31, 1.61, 1.12], "O106": [5.61, 3.67, 4.69]}}, {"charge": "0", "unpaired_electrons": 0, "carriers": "on or beside the defect", "lowest_of_the_charges_tried_at_fermi_levels": "above 0.98 eV and below 1.99 eV", "formation_energy_in_hse06_ev": 1.13, "formation_energy_in_r2scan_ev": 0.83, "bonds_of_the_added_O": "O at 1.43, Sn at 2.16, Sn at 2.41 Å", "new_bonds_between_anions": ["O9–O106 at 1.43 Å"], "other_minima": [{"uncorrected_energy_over_this_in_hse06_ev": 1.13, "unpaired_electrons": 2, "carriers": "some trapped elsewhere in the film"}], "unpaired_electrons_tried_in_either_method": [0, 2], "starts": {"HSE06": 3, "r²SCAN": 28}, "largest_force_ev_per_angstrom": 0.018, "relaxed_positions_of_atoms_that_moved_over_0.15_angstrom": {"O5": [6.81, 5.59, 6.14], "O6": [4.85, 1.72, 9.06], "O9": [5.35, 3.24, 3.5], "O11": [0.37, 1.91, 4.51], "O26": [7.24, 2.13, 9.8], "O36": [5.98, 3.26, 7.4], "O40": [1.46, 10.76, 5.47], "O49": [5.86, 0.14, 11.07], "O56": [5.05, 3.25, 0.67], "O59": [2.77, 2.69, 5.0], "O60": [4.85, 0.85, 2.27], "O62": [2.94, 1.78, 7.31], "Sn74": [7.59, 3.65, 6.26], "Sn79": [3.65, 1.53, 3.67], "Sn93": [4.3, 2.83, 6.28], "Sn99": [1.04, 1.6, 6.47], "Sn105": [6.31, 1.62, 1.14], "O106": [5.65, 3.7, 4.83]}}, {"charge": "−1", "unpaired_electrons": 1, "carriers": "on or beside the defect", "formation_energy_in_hse06_ev": 3.29, "formation_energy_in_r2scan_ev": 2.04, "correction_included_in_hse06_ev": 0.04, "bonds_of_the_added_O": "Sn at 2.16, Sn at 2.24 Å", "atoms_with_most_spin": [{"atom": "O106", "spin": 0.83}], "unpaired_electrons_tried_in_either_method": [1], "starts": {"HSE06": 1, "r²SCAN": 21}, "largest_force_ev_per_angstrom": 0.032, "relaxed_positions_of_atoms_that_moved_over_0.15_angstrom": {"O5": [6.81, 5.64, 6.17], "O9": [5.44, 2.99, 2.8], "O59": [3.02, 2.97, 4.8], "O62": [2.88, 1.82, 7.18], "Sn74": [7.61, 3.65, 6.22], "Sn93": [4.35, 2.88, 6.24], "O106": [5.89, 3.82, 4.91]}}, {"charge": "−2", "unpaired_electrons": 0, "lowest_of_the_charges_tried_at_fermi_levels": "above 1.99 eV", "formation_energy_in_hse06_ev": 5.11, "formation_energy_in_r2scan_ev": 3.02, "correction_included_in_hse06_ev": 0.25, "bonds_of_the_added_O": "Sn at 2.06, Sn at 2.13, Sn at 2.16 Å", "other_minima": [{"uncorrected_energy_over_this_in_hse06_ev": 0.14, "unpaired_electrons": 0}], "unpaired_electrons_tried_in_either_method": [0], "starts": {"HSE06": 3, "r²SCAN": 10}, "largest_force_ev_per_angstrom": 0.022, "relaxed_positions_of_atoms_that_moved_over_0.15_angstrom": {"O5": [6.88, 5.62, 6.12], "O6": [4.87, 1.65, 8.86], "O9": [5.48, 2.91, 2.78], "O11": [0.26, 1.9, 4.5], "O15": [4.07, 9.89, 4.47], "O24": [6.02, 6.1, 1.08], "O37": [6.68, 8.53, 2.77], "O38": [2.36, 0.14, 2.78], "O42": [5.21, 6.56, 3.77], "O45": [6.06, 8.15, 5.79], "O49": [5.98, 0.28, 11.05], "O57": [4.94, 1.31, 5.2], "O59": [2.64, 2.53, 4.91], "O60": [4.75, 0.55, 2.22], "O62": [2.94, 1.83, 7.24], "O69": [3.59, 4.77, 6.84], "Sn73": [5.37, 4.89, 2.73], "Sn79": [3.7, 1.5, 3.57], "Sn81": [4.86, 6.23, 5.86], "Sn86": [7.95, 7.36, 6.17], "Sn93": [4.2, 3.0, 6.12], "Sn99": [1.07, 1.62, 6.41], "Sn104": [4.56, 8.33, 3.39], "O106": [4.89, 4.4, 4.77]}}]}